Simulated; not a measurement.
{"formula": "Ra3Re2O9", "space_group": "R-3m", "property": "electric field gradients and quadrupole couplings", "method": {"name": "r²SCAN", "program": "dft", "known_error": "In our tests on 74 crystals, none a known magnet or with a U, 83 quadrupole couplings lay typically 10% from the measured ones, but small ones can be far off, and in four salts with nearly degenerate d orbitals Fe's Mössbauer splittings were mostly 1.6 to 3 times too large."}, "notes": ["The gradients are for atoms at rest. Vzz is the tensor's principal value of largest size. A coupling is the size of eQVzz/h, for the isotope's tabulated quadrupole moment Q (Stone, IAEA, INDC(NDS)-0833, 2021). A site's number counts its element's sites in the structure's order. The gradients are calculated with harder PAW data than usual, which can change the gradients at elements other than Re by about a tenth.", "Spin–orbit coupling is left out, which can move the gradients at and beside Re. In our tests it moved some heavy elements' by next to nothing, and Bi's in Bi₂Se₃ by over half.", "The gradients are those of the magnetic state, whose order, uneven filling of the orbitals or slight distortion can give a site a gradient or an asymmetry that the structure's symmetry forbids. Where it makes a site's atoms differ, the largest is given. An NQR line leaves out the hyperfine field of that order, which would split it.", "The remaining notes are on the crystal's structure and ground state.", "Nearly all the compounds of Ra from which the hull is built are copies of like elements' compounds, so a missing competing phase is likelier than usual.", "Without a U, r²SCAN can turn an insulating oxide or halide with moments into a metal.", "The magnetic orders were compared without spin–orbit coupling, which is strong on Re, and can change which is lowest.", "r²SCAN can give a metal moments that are too large, or that the real one lacks, and can choose the wrong order."], "caution": "The crystal's structure or ground state is in some doubt; see the notes after the results.", "values": {"sites": {"Ra1": {"Vzz_1e21_V_per_m2": -4.87, "asymmetry": 0.0}, "Ra2": {"Vzz_1e21_V_per_m2": 3.13, "asymmetry": 0.0}, "Re": {"Vzz_1e21_V_per_m2": 1.39, "asymmetry": 0.0, "Vzz_axis": "along c", "isotope": "187Re", "quadrupole_coupling_size_MHz": 65.3, "highest_NQR_line_MHz": 19.6}, "O1": {"Vzz_1e21_V_per_m2": 6.12, "asymmetry": 0.11, "isotope": "17O", "quadrupole_coupling_size_MHz": 3.79, "highest_NQR_line_MHz": 1.13}, "O2": {"Vzz_1e21_V_per_m2": 2.76, "asymmetry": 0.39, "isotope": "17O", "quadrupole_coupling_size_MHz": 1.71, "highest_NQR_line_MHz": 0.498}}}, "structure": {"cell": {"a": 5.819, "c": 21.243}, "sites": [["Ra", "3a", 0, 0, 0], ["Ra", "6c", 0, 0, 0.2119], ["Re", "6c", 0, 0, 0.3904], ["O", "9e", 0.5, 0, 0], ["O", "18h", 0.1545, 0.8455, 0.5645]], "relaxed_in": "r²SCAN", "starting_structure": "a guess, made by putting other elements into another crystal's structure, with its cell estimated from like compounds, by learned potentials and a fit to DFT's volumes"}, "ground_state": {"method": "r²SCAN", "program": "dft", "energy_above_hull_meV_per_atom": 0, "magnetic_order": "ferromagnetic", "kind_of_order_is_decided_in_this_method": false}, "notes_on_the_results": {"notes": ["By Löwdin's projections, Re's d orbitals hold 4.70 electrons, and dxy + dx²−y² − (dxz + dyz)/2 − dz² is −0.07, with z along the axis of Vzz. These counts move charge from anions to cations, so they compare only between sites with like neighbours, and to about 0.03 electron. A positive imbalance makes Vzz more positive, but uneven p orbitals, which aren't counted, often outweigh it.", "At Ra1, Ra2, O1 and O2, a coarser mesh of k-points may change the gradient by up to a quarter, or by 0.04 × 10²¹ V/m² where it is small.", "The remaining notes are on the crystal's structure and ground state.", "The magnetic order is undecided, since the lowest states are too close to rank with confidence.", "The Re ions lie on a symmetry axis and, by a rough count from the net moment, may have their d level partly filled, and no run started from a Jahn–Teller distortion that alternates from ion to ion. So r²SCAN could have missed a gap that needs such a distortion, or an order of the orbitals or charges.", "Spin–orbit coupling takes the ground state's density of states at the Fermi level from 0.22 to 0.27 per eV per atom."]}, "run_times": {"this_property": ["r²SCAN single point with electric field gradients, 2 runs (14 atoms, spin-polarised, 800 eV cutoff): 86 s (500 k-points) and 4.0 min (1,323 k-points) on 16 vCPUs (Intel Xeon).", "r²SCAN single point (14 atoms, 784 k-points, spin-polarised): 56 s on 16 vCPUs (AMD EPYC).", "Together these used 1.7 vCPU-hours."]}}